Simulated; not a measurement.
{"formula": "Co4RhPt", "space_group": "Cmcm", "property": "relaxed structure and formation energy", "method": {"name": "r²SCAN", "program": "dft", "known_error": "On magnetic metals in our tests, it missed measured formation enthalpies by 0.08 eV per atom and volumes by 2% on average. Its competing phases and elements may have used any of our builds. Put on one zero, their energies agreed within 0.13 meV per atom in nine of ten, but about one magnetic run in fifty ended in another state."}, "notes": ["A learned potential took the relaxation's first steps, and DFT finished it. No distortion of lower symmetry was looked for, except any that an order of spins or orbitals brings, so the crystal may be unstable against one.", "The values with spin–orbit coupling rest on a further run, with no atom moved and the spins started along c. All the others leave it out.", "The hull is built from a list of measured and predicted phases of these elements, in the same method. Most of those were relaxed by a learned potential and then loosely by DFT, which in a few left the potential's cell as it was.", "In our tests the cohesive energies of 22 transition metals missed by 0.4 eV per atom on average, and a compound carries its elements' errors in proportion.", "The states at the Fermi level are averaged over about 0.1 eV.", "A label such as Co1 counts that element's sites, in the structure's order.", "The formation energy is relative to ferromagnetic fcc Co (lower in r²SCAN than its usual form), fcc Rh and fcc Pt.", "Our list of phases has no other structure of this formula, so none was compared.", "r²SCAN puts the magnetic metals Cr, Fe and Co too low in energy beside many of their compounds, so one that has been made can seem unstable, most of all where that element is among its competing phases. In our tests, the formation energies of CoSb, Co₂P, Zr₂Co, HfCo₂, FeGe, FeSi and Cr₃Si lay about 0.1 to 0.2 eV per atom above measured ones, but those of Pt's alloys with Cr or Fe (CrPt₃, FePt, FePt₃ and Fe₃Pt) lay about as far below.", "The magnetic orders were compared without spin–orbit coupling, which is strong on Rh, and can change which is lowest.", "r²SCAN can give a metal moments that are too large, or that the real one lacks, and can choose the wrong order."], "values": {"formation_energy_eV_per_atom": -0.046, "energy_above_hull_meV_per_atom": 41, "cohesive_energy_eV_per_atom": 5.05, "band_gap_eV": 0.0, "states_at_fermi_level_per_eV_per_atom": 0.71, "unenhanced_sommerfeld_coefficient_mJ_per_K2_per_mol_of_atoms": 1.67, "density_g_per_cm3": 11.92, "volume_Å3_per_atom": 12.4, "magnetic_order": "ferromagnetic", "kind_of_order_is_decided_in_this_method": true, "net_moment_μB_per_formula_unit": 9.4, "formation_energy_with_spin_orbit_eV_per_atom": -0.043, "band_gap_with_spin_orbit_eV": 0.0, "states_at_fermi_level_with_spin_orbit_per_eV_per_atom": 0.7, "dimensions_of_bonding": 3, "is_polar": false, "nearest_neighbours_Å": {"Co–Co": 2.52, "Co–Rh": 2.54, "Co–Pt": 2.55}, "neighbours": {"Co1": "2 Rh at 2.54 Å, 2 Pt at 2.55 Å and 8 Co (4 at 2.57 and 4 at 2.59 Å) [cuboctahedron]", "Co2": "8 Co (2 at 2.52, 2 at 2.56 and 4 at 2.59 Å), 2 Rh at 2.56 Å and 2 Pt at 2.59 Å [cuboctahedron]", "Co3": "6 Co at 2.52 to 2.72 Å, 3 Rh (2 at 2.58 and 1 at 2.69 Å) and 3 Pt (2 at 2.60 and 1 at 2.66 Å) [cuboctahedron]", "Rh": "10 Co at 2.54 to 2.69 Å and 2 Pt at 2.70 Å [cuboctahedron]", "Pt": "10 Co at 2.55 to 2.66 Å and 2 Rh at 2.70 Å [cuboctahedron]"}, "shortest_distances_of_other_pairs_Å": {"Rh–Rh": 3.7, "Pt–Pt": 3.7}, "lowest_mixture_of_other_formulas": [{"formula": "Co3Pt", "space_group": "P6_3/mmc", "share_of_atoms": 0.667, "formation_energy_eV_per_atom": -0.117, "structure_is_from": "the Materials Project"}, {"formula": "Co7Rh6", "space_group": "R-3m", "share_of_atoms": 0.309, "formation_energy_eV_per_atom": -0.029, "structure_is_from": "our own calculations"}, {"formula": "Rh", "share_of_atoms": 0.024}], "energy_above_that_mixture_meV_per_atom": 41}, "structure": {"cell": {"a": 3.703, "b": 11.102, "c": 7.236}, "sites": [["Co", "4a", 0, 0, 0], ["Co", "4c", 0, 0.4989, 0.25], ["Co", "8f", 0, 0.3395, 0.0018], ["Rh", "4c", 0, 0.8392, 0.25], ["Pt", "4c", 0, 0.1624, 0.25]], "relaxed_in": "r²SCAN", "before_relaxation": {"source": "a calculated one from the Alexandria database", "space_group": "Cmcm", "cell": {"a": 3.714, "b": 11.068, "c": 7.302}, "sites": [["Co", "4a", 0, 0, 0], ["Co", "4c", 0, 0.499, 0.25], ["Co", "8f", 0, 0.3396, 0.0013], ["Rh", "4c", 0, 0.8385, 0.25], ["Pt", "4c", 0, 0.1629, 0.25]]}}, "run_times": {"relaxation_and_ground_state": ["The learned potential PET-OMat, first guess at the structure, which DFT may not use (12 atoms): 7 s on 4 vCPUs (AMD EPYC).", "r²SCAN single point, 11 runs (12 atoms): from 22 s (288 k-points, light settings) to 71 s (288 k-points, spin-polarised, light settings) on 4 vCPUs (Intel Xeon), summing to 9.6 min.", "r²SCAN single point, 23 runs (spin-polarised): from 13 s to 1.9 min (both of those: 24 atoms, 144 k-points, light settings) on 16 vCPUs, summing to 20 min.", "r²SCAN relaxation, 4 runs (spin-polarised): from 13 s (12 atoms, 240 k-points, 4 steps) to 46 s (24 atoms, 120 k-points, 6 steps) on 16 vCPUs, summing to 2.3 min.", "r²SCAN single point with band energies (12 atoms, 600 k-points, bands at 235 k-points, spin-polarised): 28 s on 16 vCPUs (AMD EPYC).", "r²SCAN single point with density of states (12 atoms, 144 k-points, 1,152-point k-mesh for the density of states, spin-polarised): 20 s on 16 vCPUs (AMD EPYC).", "r²SCAN+SOC single point with density of states (12 atoms, 144 k-points, 1,152-point k-mesh for the density of states): 2.0 min on 16 vCPUs (Intel Xeon).", "Together these used 7.5 vCPU-hours."]}}